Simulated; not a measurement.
{"material": "NbRh₃ on AlN(0001)", "family": "contacts to nitride semiconductors", "design": {"semiconductor": "AlN", "face": "(0001)", "contact": "NbRh3"}, "name": "NbRh₃ on AlN(0001)", "semiconductor": "AlN", "semiconductor_face": "(0001)", "contact": "NbRh3", "contact_structure": "relaxed from COD 1539040", "contact_space_group": "Pm-3m", "spin": "none, so any magnetic order is left out", "terminating_element": null, "segregated_element": null, "method": "Periodic cells of alternating semiconductor and contact, each with two interfaces and its own orientation of the contact, which takes the strain. The learned potential PET-MAD chose each cell's endings and arrangement. Our DFT code then relaxed all but the semiconductor's middle in r²SCAN (PAW, 480 eV). A barrier joins r²SCAN's Fermi level to the bulk's HSE06 band edges through the electrostatic potential in that middle, with spin–orbit coupling in the valence edge. It is the named face's, and the interface energy is the mean of that face's and the opposite one's. The interface energy is against the bulk semiconductor and the strained contact, whose strain energy is the learned potential's, at the chemical potentials given, which are in the middle of any range that is left free, and against the pure element for any added atoms. That with no reservoir has each cell at the potentials that favour it least, of those that the two crystals allow. A relaxation has settled once its forces are under 0.12 eV/Å and the next step promises under 0.03 eV, or once they are under 0.35 eV/Å and two steps have gained under 0.03 eV.", "check_against_measurements": {"summary": "This method failed its comparison with measurements on such contacts. Against published electron barriers of 13 contacts on GaN and AlN, it was 1.16 eV off (root mean square), though studies of n-type and p-type layers differ by more than that among themselves. Within one study, the difference between two contacts was 1.00 eV off, which is worse than the 0.42 eV of predicting none. AlGaN₂, BN, most compounds and interface energies are unchecked. That comparison came before the search was made to favour stoichiometric faces, and a rerun of most of its cases was still worse than predicting none. The calculated gaps of GaN and AlN are 3.15 and 5.61 eV, against a measured 3.43 (Liu et al., MRS Proceedings) and 6.02 (Physical Review B 82, 075208, 2010). So these values are this method's, and aren't known to be a real contact's.", "properties": {}}, "notes": ["with one cell, the barrier is that of the arrangement found, and another search could give a different one", "on this polar face the barrier is rough, as the potential's slope in the semiconductor's middle is followed in a straight line to the face", "every interface is clean and at 0 K; the search lets the outer 3 to 4 Å of each crystal mix, which for a reactive metal can take up most or all of the contact, as that may be only 11 Å thick", "the search is short and can miss the lowest arrangement, and the barriers have no image lowering or band bending", "the k-mesh is shifted to leave out the zone's centre, so states at a band's very edge aren't sampled; a negative barrier means that the Fermi level lies in the band, and its size is rough", "VASP supplied the band edges' small steps from the k-mesh to the true extrema, and the spin–orbit shift", "in choosing the cells, any more or less N than a stoichiometric face has was priced at whichever end of the semiconductor's range of chemical potentials favours it least", "the search could add or remove outer atoms, so the element that meets the contact needn't be the one that usually ends this face"], "electron_barrier_eV": 3.25, "hole_barrier_eV": 2.35, "hse06_band_gap_eV": 5.61, "interface_energy_J_per_m2": 2.26, "interface_energy_with_no_reservoir_J_per_m2": 2.26, "values_are": "means over the cells", "cells_without_a_result": 0, "barrier_standard_error_eV": 0.27, "barrier_standard_error_is": "from the 0.27 eV by which such a contact's cells usually scatter", "chemical_potentials_against_the_elements_eV": {"Al": -1.63, "N": -1.63, "Nb": -1.15, "Rh": -0.38}, "cells": [{"contact_face": "(111)", "contact_strains_percent": [-1.6, -1.6], "area_angstrom2": 25.1, "formula": "Al27N27Nb6Rh18", "electron_barrier_eV": 3.25, "hole_barrier_eV": 2.35, "interface_energy_J_per_m2": 2.26, "rough_electron_barrier_at_the_opposite_face_eV": 2.43, "k_mesh": [6, 6, 1], "largest_force_eV_per_angstrom": 0.049, "relaxation_settled": true, "thickest_mixed_layer_angstrom": 0.0, "contact_atoms": 24, "contact_atoms_over_3.6_angstrom_from_the_semiconductors": 16, "structure_from_the_learned_potential": {"lattice_angstrom": [[0.0, 5.38, 0.0], [-4.659, -2.69, 0.0], [1.536, -0.89, 36.192]], "species": ["Nb", "Rh", "Rh", "Rh", "Rh", "Rh", "Rh", "Nb", "N", "N", "N", "Al", "Al", "Al", "N", "N", "N", "Al", "Al", "Al", "N", "N", "N", "Al", "Al", "Al", "N", "N", "N", "Al", "Al", "Al", "N", "N", "N", "Al", "Al", "Al", "N", "N", "N", "Al", "Al", "Al", "N", "N", "N", "Al", "Al", "Al", "N", "N", "N", "Al", "Al", "Al", "N", "N", "N", "Al", "Al", "Al", "Rh", "Rh", "Rh", "Nb", "Rh", "Rh", "Rh", "Nb", "Rh", "Nb", "Rh", "Rh", "Rh", "Nb", "Rh", "Rh"], "cartesian_positions_angstrom": [[-3.105, -1.792, -14.47], [-3.119, 0.944, -14.478], [-0.726, 2.227, -14.477], [-0.81, 4.892, -14.475], [-2.394, -0.402, -12.327], [-2.256, 2.273, -12.327], [-0.007, 0.816, -12.327], [-4.658, 0.898, -11.913], [-1.488, 2.731, -10.265], [-3.177, 0.03, -10.266], [-4.653, 2.608, -10.263], [-1.61, -0.866, -9.661], [-0.002, 1.723, -9.661], [-3.047, 1.822, -9.661], [-1.564, -0.891, -7.783], [-0.0, 1.78, -7.783], [-3.094, 1.798, -7.783], [-3.111, 0.002, -7.164], [0.0, 5.373, -7.164], [-1.548, 2.692, -7.164], [-3.108, -0.0, -5.281], [0.0, -0.003, -5.282], [-1.551, 2.69, -5.281], [-0.0, 1.791, -4.671], [-1.554, 4.483, -4.671], [-3.105, 1.793, -4.671], [0.0, 1.793, -2.781], [-1.553, 4.483, -2.781], [-3.106, 1.793, -2.781], [-3.106, 0.0, -2.193], [0.0, 0.0, -2.193], [-1.553, 2.69, -2.193], [-3.106, 0.0, -0.294], [0.0, 0.0, -0.294], [-1.553, 2.69, -0.294], [0.0, 1.793, 0.294], [-1.553, 4.483, 0.294], [-3.106, 1.793, 0.294], [0.0, 1.793, 2.193], [-1.553, 4.483, 2.193], [-3.106, 1.793, 2.193], [-3.106, 0.0, 2.781], [0.0, 0.0, 2.781], [-1.553, 2.69, 2.781], [-3.106, 0.0, 4.687], [-0.0, 0.0, 4.678], [-1.553, 2.69, 4.693], [0.003, 1.788, 5.268], [-1.549, 4.488, 5.268], [-3.113, 1.794, 5.268], [-1.544, -0.884, 7.177], [-3.119, 1.796, 7.177], [-4.653, -0.908, 7.177], [-1.552, 2.692, 7.718], [-3.106, 0.001, 7.746], [0.0, 0.002, 7.784], [-1.553, 2.69, 9.596], [-3.106, 0.0, 9.654], [-0.001, 5.38, 9.768], [-0.022, 1.84, 10.284], [-1.583, 4.44, 10.286], [-3.055, 1.79, 10.285], [-2.34, -1.335, 12.7], [-0.008, 2.692, 12.699], [-2.343, 1.347, 12.699], [-0.009, 0.006, 12.787], [-3.904, -1.338, 14.963], [-1.564, -0.004, 14.964], [-3.888, 1.356, 14.963], [-1.568, 2.698, 14.849], [-0.786, 4.035, 17.203], [-3.119, 0.007, 17.258], [-3.116, 2.699, 17.204], [-0.794, 1.35, 17.204], [-2.347, 1.351, 19.453], [-0.015, 0.006, 19.478], [-0.013, 2.69, 19.454], [-2.34, -1.337, 19.453]]}, "structure_relaxed_in_r2scan": {"lattice_angstrom": [[0.0, 5.38, 0.0], [-4.659, -2.69, 0.0], [1.542, -0.883, 36.192]], "species": ["Nb", "Rh", "Rh", "Rh", "Rh", "Rh", "Rh", "Nb", "N", "N", "N", "Al", "Al", "Al", "N", "N", "N", "Al", "Al", "Al", "N", "N", "N", "Al", "Al", "Al", "N", "N", "N", "Al", "Al", "Al", "N", "N", "N", "Al", "Al", "Al", "N", "N", "N", "Al", "Al", "Al", "N", "N", "N", "Al", "Al", "Al", "N", "N", "N", "Al", "Al", "Al", "N", "N", "N", "Al", "Al", "Al", "Rh", "Rh", "Rh", "Nb", "Rh", "Rh", "Rh", "Nb", "Rh", "Nb", "Rh", "Rh", "Rh", "Nb", "Rh", "Rh"], "cartesian_positions_angstrom": [[-3.102, -1.8, -14.433], [-3.111, 0.923, -14.472], [-0.74, 2.22, -14.469], [-0.801, 4.895, -14.46], [-2.398, -0.395, -12.307], [-2.253, 2.277, -12.316], [-0.004, 0.812, -12.313], [-4.66, 0.9, -11.962], [-1.502, 2.726, -10.235], [-3.162, 0.026, -10.238], [-4.655, 2.628, -10.237], [-1.603, -0.866, -9.659], [-0.002, 1.735, -9.662], [-3.054, 1.822, -9.662], [-1.56, -0.891, -7.761], [-0.001, 1.785, -7.763], [-3.098, 1.796, -7.763], [-3.11, 0.002, -7.17], [0.001, 5.375, -7.17], [-1.549, 2.692, -7.17], [-3.107, 0.001, -5.272], [-0.0, -0.001, -5.272], [-1.552, 2.69, -5.273], [0.0, 1.793, -4.678], [-1.554, 4.483, -4.678], [-3.106, 1.794, -4.678], [0.0, 1.793, -2.781], [-1.553, 4.483, -2.781], [-3.106, 1.793, -2.781], [-3.106, 0.0, -2.193], [0.0, 0.0, -2.193], [-1.553, 2.69, -2.193], [-3.106, 0.0, -0.294], [0.0, 0.0, -0.294], [-1.553, 2.69, -0.294], [0.0, 1.793, 0.294], [-1.553, 4.483, 0.294], [-3.106, 1.793, 0.294], [0.0, 1.793, 2.193], [-1.553, 4.483, 2.193], [-3.106, 1.793, 2.193], [-3.106, 0.0, 2.781], [0.0, 0.0, 2.781], [-1.553, 2.69, 2.781], [-3.106, -0.0, 4.679], [-0.0, -0.0, 4.672], [-1.553, 2.69, 4.684], [0.002, 1.787, 5.273], [-1.55, 4.488, 5.272], [-3.112, 1.794, 5.272], [-1.546, -0.887, 7.17], [-3.119, 1.795, 7.17], [-4.654, -0.908, 7.17], [-1.554, 2.689, 7.735], [-3.106, 0.0, 7.761], [-0.001, -0.0, 7.798], [-1.553, 2.69, 9.601], [-3.107, 0.0, 9.654], [-0.001, 5.379, 9.748], [-0.02, 1.832, 10.292], [-1.579, 4.444, 10.292], [-3.061, 1.791, 10.295], [-2.35, -1.324, 12.709], [0.005, 2.702, 12.708], [-2.338, 1.341, 12.713], [-0.013, -0.003, 12.845], [-3.893, -1.336, 15.002], [-1.57, 0.008, 15.002], [-3.882, 1.349, 14.998], [-1.559, 2.703, 14.8], [-0.786, 4.038, 17.218], [-3.116, 0.001, 17.287], [-3.108, 2.696, 17.219], [-0.79, 1.358, 17.218], [-2.341, 1.356, 19.472], [-0.009, 0.008, 19.465], [-0.006, 2.694, 19.471], [-2.334, -1.336, 19.47]]}}], "run_times": ["structure search with the learned potential PET-MAD, 2 runs (78 to 138 atoms): 423 to 487 s each on 16 vCPUs (AMD EPYC, Intel Xeon).", "r²SCAN relaxation in our DFT code (78 atoms): 123 s on 16 vCPUs (AMD EPYC).", "r²SCAN single point in our DFT code (78 atoms): 314 s on 16 vCPUs (Intel Xeon)."]}